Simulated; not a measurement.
{"material": "Fm-3m ZrC(100) on P4₂/mnm IrO₂(100)", "family": "joints between two conductors", "design": {"substrate": "IrO2", "film": "ZrC", "fit": 1}, "method": "One abrupt interface between two stoichiometric slabs in vacuum, at 0 K, with the film strained to the substrate. Indices are on the axes of each space group's standard setting. Each crystal was relaxed beforehand in r²SCAN+rVV10 in VASP. The learned potential PET-MAD ranked its faces and endings, and with D3 chose the arrangement, and but for magnetic metals and some other magnets set the film's thinning and inner displacements and each slab's far face, which DFT holds as they are. r²SCAN+rVV10 in our DFT code (PAW, 480 eV, dipole correction) relaxed up to 6 Å on each side of the interface, and the same atoms of each slab alone, for up to three pairs of endings. The values are those of the pair with the highest work of separation less the cost of its two cuts, which is the potential's less what the bare slabs gain in DFT.", "check_against_measurements": {"summary": "The works were compared with published values for 30 pairs. The 6 pairs of solid elements, whose values rest on estimated surface energies, were 0.27 J/m² off (root mean square), but the 24 of a metal on a carbide, nitride or boride, mostly measured as liquid drops and then raised by 28% (the median by which the solid metals' calculated surface energies exceed their liquids' measured surface tensions), were 1.3 J/m² too high on average, and their differences hardly beat predicting none (1.15 against 1.26 J/m²). The work functions of 41 faces, nearly all of elements, were 0.31 eV off, and 0.11 eV too low on average. Works between other compounds, and the distance, are unchecked. About a fifth of the library was added after this comparison: most of its magnets, ordered alloys and semimetals, every crystal of over 24 atoms, and those with Pr, Nd or a noble gas.", "properties": {"work of separation": {"bar": "missed, with an error in a change of 1.18 J/m², against a bar of 0.45 and 1.44 for predicting no change", "least_change_taken_as_resolved": "1.45 J/m²"}, "contact potential": {"bar": "missed, with an error in a change of 0.41 eV, against a bar of 0.30 and 0.82 for predicting no change", "least_change_taken_as_resolved": "0.45 eV"}}}, "warnings": ["Nothing tests how far the two crystals would react in time, or whether this interface could be grown. Other faces, endings or oxygen contents can give very different values."], "substrate": {"formula": "IrO2", "space_group": "P4_2/mnm", "lattice_lengths_A": [4.47, 4.47, 3.159], "face": "(100)", "cells_in_the_ending": 1, "outer_planes_before_relaxing": "O, Ir at 0.9 Å, O at 1.7 Å, O at 2.2 Å", "on_the_relaxed_bare_face": "each element's outermost atom lies at a depth of 0.0 Å for O and 0.9 Å for Ir", "bare_work_function_eV": 6.14}, "film": {"formula": "ZrC", "space_group": "Fm-3m", "lattice_lengths_A": [4.705, 4.705, 4.705], "face": "(100)", "cells_in_the_ending": 1, "outer_planes_before_relaxing": "ZrC, ZrC at 2.4 Å", "on_the_relaxed_bare_face": "each element's outermost atom lies at a depth of 0.0 Å for C and 0.1 Å for Zr", "note": "The lattice lengths are the unstrained crystal's, and the bare levels the strained film's.", "bare_work_function_eV": 4.0}, "fit": "4 cells of ZrC(100) on 3 of IrO₂(100), with [001] along [010], in 42.4 Å² and 94 atoms; the film is strained by +0.7% and −5.0% in the plane and +1.0% along its normal", "values": {"work_of_separation_J_per_m2": 2.38, "shortest_distance_across_A": 1.48, "contact_potential_eV": -2.14}, "standard_errors": {}, "definitions": {"work_of_separation_J_per_m2": "The energy to part the interface into two relaxed slabs, with the film still strained.", "shortest_distance_across_A": "The shortest distance between an atom of the substrate and one of the film.", "contact_potential_eV": "The film's work function less the substrate's, on the bare faces that join."}, "search": ["the learned potential PET-MAD, with D3's dispersion, relaxed 32 placings, and has a work of separation of 2.48 J/m² for this one", "IrO₂ ends, before relaxing and in one cell of its face, in O, Ir at 0.9 Å, O at 1.7 Å, O at 2.2 Å", "ZrC ends, before relaxing and in one cell of its face, in ZrC, ZrC at 2.4 Å"], "other_endings": [], "bonding": "shortest distance across 1.48 Å (C–O, the film's atom first); contacts within 1.17 times their covalent radii and 0.7 Å of both atoms' shortest: C–O 2.4 per nm² at 1.48 Å, Zr–O 7.1 per nm² at 2.05–2.16 Å, C–Ir 4.7 per nm² at 2.31 Å, Zr–Ir 7.1 per nm² at 2.64–2.85 Å", "structure": {"cell_A": [[0.0, 4.47, 0.0], [-9.477, 0.0, 0.0], [0.0, 0.0, 38.4]], "symbols": "O Ir O O Ir O O Ir O O Ir O O Ir O O Ir O O Ir O O Ir O O Ir O O Ir O O Ir O O Ir O O Ir O O Ir O O Ir O O Ir O O Ir O O Ir O Zr C Zr C Zr C Zr C Zr C Zr C Zr C Zr C Zr C Zr C Zr C Zr C Zr C Zr C Zr C Zr C Zr C Zr C Zr C Zr C", "substrate_atoms": 54, "positions_from_the_learned_potential_A": [[-6.32, 1.66, 7.19], [-4.74, 2.2, 8.19], [-6.32, 3.12, 9.04], [-4.74, 0.89, 9.59], [-6.32, 0.01, 10.44], [-4.74, 3.61, 11.31], [-6.32, 1.38, 11.83], [-4.74, 2.24, 12.69], [-6.32, 3.09, 13.55], [-4.74, 0.85, 14.07], [-6.31, 4.46, 14.94], [-4.74, 3.55, 15.78], [-6.29, 1.34, 16.37], [-4.74, 2.25, 17.25], [-6.28, 3.25, 17.96], [-4.74, 1.0, 18.87], [-6.39, 4.47, 19.58], [-4.74, 3.36, 20.36], [-3.16, 1.66, 7.19], [-1.58, 2.2, 8.19], [-3.16, 3.12, 9.04], [-1.58, 0.89, 9.59], [-3.16, 0.01, 10.44], [-1.58, 3.61, 11.31], [-3.16, 1.38, 11.83], [-1.58, 2.24, 12.69], [-3.16, 3.09, 13.55], [-1.58, 0.85, 14.07], [-3.17, 4.46, 14.94], [-1.58, 3.59, 15.76], [-3.19, 1.34, 16.37], [-1.62, 2.25, 17.16], [-3.19, 3.25, 17.96], [-1.62, 0.98, 18.65], [-3.08, 0.0, 19.58], [-1.47, 3.36, 19.9], [-0.0, 1.66, 7.19], [-7.9, 2.2, 8.19], [-0.0, 3.12, 9.04], [-7.9, 0.89, 9.59], [-9.48, 0.01, 10.44], [-7.9, 3.61, 11.31], [-0.0, 1.38, 11.83], [-7.9, 2.24, 12.69], [0.0, 3.09, 13.55], [-7.9, 0.85, 14.07], [-9.48, 4.46, 14.93], [-7.89, 3.58, 15.75], [-0.0, 1.32, 16.34], [-7.85, 2.25, 17.16], [-9.48, 3.05, 17.9], [-7.86, 0.99, 18.65], [-0.0, 0.02, 19.18], [-8.01, 3.37, 19.91], [-2.37, 2.7, 31.13], [-2.37, 0.46, 31.21], [-2.37, 0.46, 28.8], [-2.37, 2.7, 28.85], [-2.37, 2.7, 26.46], [-2.37, 0.46, 26.46], [-2.38, 0.45, 24.08], [-2.38, 2.69, 24.09], [-2.26, 2.67, 21.66], [-2.45, 0.48, 21.71], [-7.11, 2.7, 31.13], [-7.11, 0.46, 31.21], [-7.11, 0.46, 28.8], [-7.11, 2.7, 28.85], [-7.11, 2.7, 26.46], [-7.11, 0.46, 26.46], [-7.09, 0.45, 24.08], [-7.09, 2.69, 24.09], [-7.21, 2.67, 21.66], [-7.02, 0.49, 21.71], [-4.74, 0.46, 31.13], [-4.74, 2.7, 31.21], [-4.74, 2.7, 28.8], [-4.74, 0.46, 28.85], [-4.74, 0.46, 26.46], [-4.74, 2.7, 26.46], [-4.74, 2.74, 24.11], [-4.74, 0.5, 24.08], [-4.74, 0.52, 21.81], [-4.74, 2.75, 21.68], [-0.0, 0.46, 31.13], [-9.48, 2.7, 31.21], [-9.48, 2.7, 28.8], [-0.0, 0.46, 28.85], [-9.48, 0.46, 26.46], [-9.47, 2.7, 26.46], [-0.0, 2.66, 24.15], [-9.47, 0.42, 24.12], [-9.47, 0.37, 21.83], [-0.0, 2.54, 21.97]], "relaxed_positions_A": [[-6.32, 1.66, 7.19], [-4.74, 2.2, 8.19], [-6.32, 3.12, 9.04], [-4.74, 0.89, 9.59], [-6.32, 0.01, 10.44], [-4.74, 3.61, 11.31], [-6.32, 1.38, 11.83], [-4.74, 2.24, 12.69], [-6.32, 3.09, 13.55], [-4.74, 0.85, 14.07], [-6.31, 4.47, 14.94], [-4.74, 3.57, 15.77], [-6.29, 1.35, 16.35], [-4.74, 2.25, 17.22], [-6.29, 3.24, 17.94], [-4.74, 1.02, 18.82], [-6.4, 4.49, 19.56], [-4.74, 3.36, 20.38], [-3.16, 1.66, 7.19], [-1.58, 2.2, 8.19], [-3.16, 3.12, 9.04], [-1.58, 0.89, 9.59], [-3.16, 0.01, 10.44], [-1.58, 3.61, 11.31], [-3.16, 1.38, 11.83], [-1.58, 2.24, 12.69], [-3.16, 3.09, 13.55], [-1.58, 0.85, 14.07], [-3.16, 4.47, 14.94], [-1.58, 3.6, 15.75], [-3.19, 1.35, 16.35], [-1.62, 2.25, 17.14], [-3.19, 3.24, 17.94], [-1.6, 1.0, 18.64], [-3.08, 0.02, 19.56], [-1.48, 3.37, 19.92], [-0.0, 1.66, 7.19], [-7.9, 2.2, 8.19], [-0.0, 3.12, 9.04], [-7.9, 0.89, 9.59], [-9.48, 0.01, 10.44], [-7.9, 3.61, 11.31], [-0.0, 1.38, 11.83], [-7.9, 2.24, 12.69], [0.0, 3.09, 13.55], [-7.9, 0.85, 14.07], [-9.48, 4.46, 14.92], [-7.9, 3.6, 15.75], [0.0, 1.33, 16.33], [-7.86, 2.25, 17.14], [-9.48, 3.09, 17.87], [-7.87, 1.0, 18.64], [0.0, 0.04, 19.19], [-7.99, 3.37, 19.92], [-2.37, 2.68, 31.15], [-2.37, 0.44, 31.23], [-2.37, 0.45, 28.83], [-2.37, 2.68, 28.87], [-2.37, 2.68, 26.49], [-2.37, 0.45, 26.49], [-2.38, 0.44, 24.1], [-2.38, 2.68, 24.12], [-2.29, 2.65, 21.67], [-2.45, 0.48, 21.73], [-7.11, 2.68, 31.15], [-7.11, 0.44, 31.23], [-7.11, 0.45, 28.83], [-7.11, 2.68, 28.87], [-7.11, 2.68, 26.49], [-7.11, 0.45, 26.49], [-7.09, 0.44, 24.1], [-7.1, 2.68, 24.12], [-7.18, 2.65, 21.67], [-7.02, 0.48, 21.73], [-4.74, 0.44, 31.15], [-4.74, 2.68, 31.23], [-4.74, 2.68, 28.83], [-4.74, 0.45, 28.87], [-4.74, 0.44, 26.49], [-4.74, 2.68, 26.49], [-4.74, 2.72, 24.12], [-4.74, 0.48, 24.11], [-4.74, 0.5, 21.82], [-4.74, 2.72, 21.72], [-0.0, 0.44, 31.15], [-9.48, 2.68, 31.23], [-9.48, 2.68, 28.83], [-0.0, 0.45, 28.87], [-9.48, 0.44, 26.49], [-9.48, 2.68, 26.49], [0.0, 2.66, 24.15], [-9.48, 0.41, 24.14], [-9.48, 0.35, 21.81], [0.0, 2.49, 21.98]], "largest_force_eV_per_A": 0.037}, "run_times": ["structure search with the learned potential PET-MAD and D3 (94 atoms): 186 s on 16 vCPUs (AMD EPYC).", "r²SCAN+rVV10 relaxation of a slab in our DFT code, 3 runs (40 to 94 atoms): 37 to 126 s each on 16 vCPUs (AMD EPYC).", "r²SCAN+rVV10 single point of a slab in our DFT code, 3 runs (40 to 94 atoms): 35 to 170 s each on 16 vCPUs (AMD EPYC)."]}